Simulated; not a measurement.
{"material": "amorphous Hf₆₀La₄₀ oxynitride with 13% N", "family": "amorphous high-κ oxides", "design": {"base": "Hf", "second": "La", "second_percent": 40, "third": null, "third_percent": 0, "fourth": null, "fourth_percent": 0, "nitrogen": 13}, "nominal_atomic_percent": {"Hf": 22.3, "La": 14.87, "N": 8.17, "O": 54.66}, "method": "One cell of this glass, which learned potentials quenched from the melt and DFT then relaxed. One cell's values scatter about the glass's. Springs kept the hot anions from pairing. So fast a quench leaves more disorder than a real glass has, and the composition may really crystallise or unmix. VASP then calculated the cells in r²SCAN+rVV10 at one k-point, without spin. A cell counts as relaxed if no force is over 0.15 eV/Å. A learned potential proposes how the ions follow a strain or a field, and directions in which it slides are pinned. That can leave one cell's modulus a fifth too high. The moduli are Voigt's averages, an upper bound. Neighbours are counted within 1.32 times the cation's usual distance to its three nearest anions, and their means are over the cations. The mean bond length averages each kind of bond's median. The formation energy is from the elements' crystals and molecules, whose runs had their own cutoff and k-meshes, with no correction. The electrons' responses are plain r²SCAN's. The spectrum is of independent electrons on a finer mesh, with the empty bands raised by HSE06's shift. Tauc's line is fitted where α is 30,000 to 200,000 per cm, and no gap is given where it ends well below the cells' lowest transitions. The index is at 633 nm, from ε∞ in a finite field, with that spectrum's dispersion.", "check_against_measurements": {"summary": "Against measurements on dense films and bulk glasses of oxides and oxynitrides, this method's mean error, and its root-mean-square error in a change, were: density 1% low and 5% (45 cases); Young's modulus 18% low and 21% (29 cases); index 1% high and 3% (34 cases); dielectric constant κ 3% low and 37% (76 cases); Tauc gap 13% low and 23% (31 cases, and 1 with no value). Over amorphous materials of all sorts, they were 1% high and 2% for 50 bond lengths, and 1% high and 13% for 53 coordination numbers. No formation energy or thermal conductivity was compared.", "properties": {"density": {"bar": "met", "least_change_taken_as_resolved": "12%"}, "Young's modulus": {"bar": "missed, with an error in a change of 21% (23% among films), against a bar of 11% and 64% for predicting no change", "least_change_taken_as_resolved": "26%"}, "refractive index": {"bar": "missed, with an error in a change of 4.1% among films, against a bar of 3.5% and 19% for predicting no change", "least_change_taken_as_resolved": "7%"}, "dielectric constant κ": {"bar": "missed, with an error in a change of 37% (45% among films), against a bar of 15% and 90% for predicting no change", "least_change_taken_as_resolved": "57%"}, "Tauc gap": {"bar": "missed, with an error in a change of 23%, against a bar of 9% and 39% for predicting no change", "least_change_taken_as_resolved": "26%"}, "mean bond length": {"bar": "missed, with an error in a change of 2.7% among films, against a bar of 2% and 22% for predicting no change", "least_change_taken_as_resolved": "4%"}, "mean coordination number": {"bar": "missed, with an error in a change of 13% (15% among films), against a bar of 10% and 69% for predicting no change", "least_change_taken_as_resolved": "17%"}}}, "known_limit": "In the comparison with measurements, five of nine films with much La or Zr had a calculated κ of 1.6 to 1.8 times the measured one, though two of LaLuO₃ had a third too little. So a rise in κ that comes from adding either may not be real.", "atoms_in_the_cell": {"Hf": 22, "La": 14, "N": 8, "O": 53}, "density_g_per_cm3": 8.399, "youngs_modulus_gpa": 115.484, "mean_coordination": 6.5, "mean_bond_length_angstrom": 2.279, "formation_energy_ev_per_atom": -3.468, "bulk_modulus_gpa": 119.781, "shear_modulus_gpa": 43.113, "failures": [], "structure_from_the_learned_potential": {"cubic_cell_side_angstrom": 11.121, "positions_angstrom": {"Hf": [[7.564, 1.09, 1.566], [9.026, 6.495, 5.719], [1.618, 4.07, 9.985], [6.831, 4.677, 0.874], [5.114, 2.883, 3.128], [3.941, 3.507, 7.512], [6.938, 9.115, 5.636], [4.561, 2.482, 10.53], [8.714, 8.546, 2.877], [8.017, 1.587, 9.333], [1.843, 2.682, 1.722], [4.057, 5.876, 10.368], [6.281, 5.108, 5.052], [5.184, 7.207, 7.038], [7.03, 4.379, 8.68], [9.823, 3.391, 0.067], [1.422, 5.445, 7.326], [2.082, 8.612, 10.114], [10.15, 3.42, 6.538], [5.419, 10.781, 3.445], [9.01, 9.777, 7.678], [4.079, 10.657, 0.507]], "La": [[2.041, 5.342, 4.177], [9.931, 10.103, 0.25], [0.942, 1.126, 8.596], [1.771, 9.704, 2.876], [9.374, 4.15, 3.393], [4.56, 10.605, 7.884], [4.765, 7.243, 2.771], [10.025, 6.855, 9.186], [0.285, 6.654, 1.484], [2.247, 1.859, 5.1], [10.267, 0.37, 4.308], [7.048, 1.817, 5.979], [1.354, 8.889, 6.707], [6.68, 8.234, 10.119]], "N": [[9.476, 6.828, 3.743], [6.257, 4.715, 2.944], [8.229, 4.588, 5.505], [2.959, 5.098, 8.748], [6.458, 8.895, 7.635], [7.91, 3.396, 10.404], [6.964, 7.039, 5.698], [2.579, 4.12, 6.196]], "O": [[2.045, 10.1, 0.479], [5.523, 4.377, 10.22], [1.247, 10.519, 4.966], [10.663, 9.136, 2.44], [4.23, 9.07, 10.433], [0.762, 2.539, 11.099], [2.551, 6.908, 0.047], [0.021, 4.108, 4.933], [3.393, 1.515, 0.838], [5.018, 6.959, 9.017], [4.527, 6.324, 4.867], [3.584, 1.495, 6.913], [4.957, 0.551, 10.09], [5.963, 2.7, 1.152], [7.885, 0.28, 10.873], [0.163, 8.262, 10.837], [8.434, 8.229, 1.001], [0.214, 1.714, 6.457], [1.256, 7.337, 8.557], [2.302, 10.1, 8.661], [4.016, 1.015, 3.623], [0.656, 4.353, 2.151], [6.622, 8.922, 3.533], [8.866, 9.027, 9.518], [8.403, 3.082, 7.758], [4.078, 9.542, 2.459], [9.67, 7.973, 7.052], [0.994, 1.324, 2.881], [5.89, 10.98, 1.466], [8.659, 10.767, 2.44], [5.762, 10.773, 5.481], [9.132, 2.142, 5.051], [2.196, 7.33, 2.817], [5.322, 3.224, 5.139], [10.353, 5.465, 7.152], [3.163, 4.105, 0.277], [1.428, 6.77, 5.846], [7.835, 0.349, 7.742], [5.858, 2.521, 8.503], [5.574, 4.958, 7.198], [8.824, 4.967, 1.17], [8.735, 9.919, 5.452], [5.686, 6.429, 0.644], [6.656, 1.418, 3.459], [10.805, 10.422, 7.882], [3.814, 8.596, 6.708], [11.032, 5.072, 10.613], [9.935, 1.638, 9.785], [2.993, 2.522, 9.233], [7.741, 6.147, 9.269], [9.249, 2.297, 1.679], [3.17, 3.458, 3.118], [0.532, 3.645, 8.281]]}}, "structure_relaxed_by_dft": {"cubic_cell_side_angstrom": 11.054, "positions_angstrom": {"Hf": [[7.434, 1.098, 1.46], [9.058, 6.488, 5.623], [1.66, 4.333, 10.033], [6.812, 4.644, 0.89], [5.065, 2.875, 3.154], [3.964, 3.517, 7.419], [6.95, 9.11, 5.598], [4.539, 2.422, 10.451], [8.581, 8.501, 2.774], [8.011, 1.573, 9.273], [1.876, 2.657, 1.667], [4.119, 5.914, 10.322], [6.294, 5.11, 5.018], [5.189, 7.203, 6.979], [6.991, 4.357, 8.668], [9.812, 3.337, 0.119], [1.488, 5.444, 7.254], [2.019, 8.432, 10.091], [10.131, 3.423, 6.568], [5.358, 10.752, 3.432], [9.058, 9.787, 7.619], [3.951, 10.501, 0.507]], "La": [[1.972, 5.354, 4.089], [9.93, 10.102, 0.142], [1.063, 1.225, 8.688], [1.687, 9.586, 2.889], [9.333, 4.034, 3.399], [4.549, 10.597, 7.729], [4.693, 7.238, 2.721], [9.933, 6.82, 9.069], [11.051, 6.573, 1.469], [2.105, 1.898, 5.086], [10.113, 0.388, 4.019], [7.068, 1.823, 5.924], [1.344, 8.89, 6.705], [6.655, 8.26, 10.104]], "N": [[9.469, 6.803, 3.632], [6.258, 4.67, 2.938], [8.236, 4.563, 5.464], [3.067, 5.101, 8.629], [6.434, 8.884, 7.577], [7.857, 3.299, 10.423], [7.028, 7.032, 5.671], [2.622, 4.146, 6.1]], "O": [[1.891, 10.03, 0.454], [5.497, 4.351, 10.159], [1.074, 10.459, 4.934], [10.52, 9.151, 2.365], [4.041, 8.591, 10.788], [0.831, 2.638, 10.952], [2.242, 6.423, 10.872], [0.103, 3.995, 4.909], [3.348, 1.425, 0.827], [5.047, 6.984, 8.953], [4.581, 6.37, 4.847], [3.461, 1.492, 6.883], [4.806, 0.378, 9.993], [5.888, 2.66, 1.162], [7.758, 0.203, 10.738], [0.094, 8.157, 10.748], [8.383, 8.069, 0.92], [0.243, 1.745, 6.614], [1.253, 7.265, 8.479], [2.406, 9.91, 8.712], [3.977, 1.069, 3.658], [0.59, 4.291, 2.075], [6.553, 8.878, 3.505], [8.786, 8.969, 9.411], [8.406, 3.093, 7.769], [3.98, 9.532, 2.526], [9.724, 8.019, 6.916], [0.987, 1.3, 2.798], [5.781, 10.884, 1.424], [8.49, 10.648, 2.345], [5.739, 10.744, 5.451], [9.143, 2.109, 5.067], [2.188, 7.271, 2.659], [5.312, 3.229, 5.159], [10.311, 5.475, 7.06], [3.254, 4.03, 0.303], [1.385, 6.791, 5.752], [7.823, 0.367, 7.662], [5.848, 2.442, 8.491], [5.63, 4.944, 7.17], [8.798, 4.894, 1.223], [8.713, 9.973, 5.417], [5.685, 6.39, 0.679], [6.626, 1.413, 3.414], [10.817, 10.345, 8.159], [3.806, 8.575, 6.607], [10.817, 5.075, 10.534], [9.912, 1.546, 9.849], [3.017, 2.614, 9.187], [7.695, 6.085, 9.326], [9.209, 2.171, 1.725], [3.131, 3.477, 3.085], [0.594, 3.783, 8.292]]}}, "run_times": ["melt and quench on the learned potential PET-MAD-S 1.6 (with VASP's single points, to correct its pressure), 6 runs (97 to 102 atoms): 7,153 to 8,413 s each on 4 vCPUs (AMD EPYC).", "r²SCAN+rVV10 relaxation in VASP, 6 runs (97 to 102 atoms): 671 to 6,062 s each on 16 vCPUs (AMD EPYC, Intel Xeon).", "r²SCAN response to a field in VASP, 4 runs (97 to 102 atoms): 1,719 to 3,729 s each on 16 vCPUs (AMD EPYC, Intel Xeon).", "r²SCAN+rVV10 force constants in VASP, 4 runs (97 to 102 atoms): 971 to 2,112 s each on 16 vCPUs (AMD EPYC).", "r²SCAN+rVV10 elastic constants in VASP, 6 runs (97 to 102 atoms): 1,459 to 4,939 s each on 16 vCPUs (AMD EPYC).", "HSE06 levels in VASP, 4 runs (97 to 102 atoms): 407 to 566 s each on 16 vCPUs (AMD EPYC, Intel Xeon).", "r²SCAN optical spectrum in VASP, 4 runs (97 to 102 atoms): 1,508 to 2,242 s each on 16 vCPUs (AMD EPYC)."]}